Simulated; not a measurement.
{"formula": "Pd16SbP5", "space_group": "P-1", "property": "relaxed structure and formation energy", "method": {"name": "r²SCAN", "program": "dft", "known_error": "On compounds other than oxides and halides in our tests, it missed measured formation enthalpies by 0.06 eV per atom and volumes by 1.6% on average. Its competing phases and elements may have used any of our builds. Put on one zero, their energies agreed within 0.13 meV per atom in nine of ten, but about one magnetic run in fifty ended in another state."}, "notes": ["A learned potential took the relaxation's first steps, and DFT finished it. No distortion of lower symmetry was looked for, except any that an order of spins or orbitals brings, so the crystal may be unstable against one.", "The values with spin–orbit coupling rest on a further run, with no atom moved. All the others leave it out.", "The hull is built from a list of measured and predicted phases of these elements, in the same method. Most of those were relaxed by a learned potential and then loosely by DFT, which in a few left the potential's cell as it was.", "In our tests the cohesive energies of 22 transition metals missed by 0.4 eV per atom on average, and a compound carries its elements' errors in proportion.", "The states at the Fermi level are averaged over about 0.1 eV.", "A label such as Pd1 counts that element's sites, in the structure's order.", "Our list of phases has no other structure of this formula, so none was compared."], "structure": {"cell": {"a": 7.4, "b": 7.381, "c": 7.432, "alpha": 79.84, "beta": 67.99, "gamma": 60.22}, "sites": [["Pd", "2i", 0.0657, 0.6365, 0.2419], ["Pd", "2i", 0.0543, 0.6366, 0.8563], ["Pd", "2i", 0.1769, 0.9361, 0.619], ["Pd", "2i", 0.2401, 0.2182, 0.3417], ["Pd", "2i", 0.3077, 0.8376, 0.2132], ["Pd", "2i", 0.3353, 0.0882, 0.853], ["Pd", "2i", 0.3977, 0.366, 0.558], ["Pd", "2i", 0.439, 0.6345, 0.8547], ["Sb", "1a", 0, 0, 0], ["P", "1f", 0.5, 0, 0.5], ["P", "2i", 0.1403, 0.6872, 0.5006], ["P", "2i", 0.3201, 0.3607, 0.0019]], "relaxed_in": "r²SCAN", "before_relaxation": {"source": "a guess, made by putting other elements into another crystal's structure, and relaxing or resizing it with learned potentials", "space_group": "P-1", "cell": {"a": 7.389, "b": 7.399, "c": 7.406, "alpha": 79.88, "beta": 68.31, "gamma": 60.35}, "sites": [["Pd", "2i", 0.0531, 0.6391, 0.2496], ["Pd", "2i", 0.0594, 0.6341, 0.8594], ["Pd", "2i", 0.1743, 0.9402, 0.6192], ["Pd", "2i", 0.2403, 0.2181, 0.3355], ["Pd", "2i", 0.308, 0.8308, 0.2172], ["Pd", "2i", 0.3391, 0.0843, 0.8611], ["Pd", "2i", 0.3974, 0.3655, 0.5573], ["Pd", "2i", 0.4402, 0.6359, 0.8532], ["Sb", "1a", 0, 0, 0], ["P", "1f", 0.5, 0, 0.5], ["P", "2i", 0.138, 0.6874, 0.5038], ["P", "2i", 0.3197, 0.3638, 0.0038]]}}, "values": {"formation_energy_eV_per_atom": -0.478, "energy_above_hull_meV_per_atom": 24, "cohesive_energy_eV_per_atom": 4.35, "band_gap_eV": 0.0, "states_at_fermi_level_per_eV_per_atom": 0.39, "unenhanced_sommerfeld_coefficient_mJ_per_K2_per_mol_of_atoms": 0.91, "density_g_per_cm3": 10.06, "volume_Å3_per_atom": 14.85, "magnetic_order": "none", "formation_energy_with_spin_orbit_eV_per_atom": -0.474, "band_gap_with_spin_orbit_eV": 0.0, "states_at_fermi_level_with_spin_orbit_per_eV_per_atom": 0.39, "dimensions_of_bonding": 3, "is_polar": false, "nearest_neighbours_Å": {"Pd–P": 2.28, "Pd–Sb": 2.65}, "neighbours": {"Pd1 and Pd6": "2 P at 2.32 to 2.49 Å, 8 Pd at 2.77 to 3.06 Å and 1 Sb at 2.66 to 2.89 Å [more P from 3.32 Å]", "Pd2": "3 P (1 at 2.45, 1 at 2.48 and 1 at 2.56 Å), 8 Pd at 2.75 to 2.90 Å and 1 Sb at 2.85 Å", "Pd3": "3 P (1 at 2.34, 1 at 2.47 and 1 at 2.87 Å), 1 Sb at 2.65 Å and 8 Pd at 2.74 to 3.03 Å", "Pd4": "3 P (1 at 2.37, 1 at 2.38 and 1 at 2.53 Å) and 8 Pd at 2.74 to 3.06 Å", "Pd5 and Pd8": "2 P at 2.41 to 2.51 Å, 9 Pd at 2.76 to 3.05 Å and 1 Sb at 2.91 to 2.95 Å [more P from 3.32 Å]", "Pd7": "2 P at 2.28 and 2.49 Å (135° apart) and 7 Pd at 2.75 to 2.92 Å [2 more P at 3.10 to 3.13 Å]", "Sb": "12 Pd at 2.65 to 2.95 Å [icosahedron]", "P1 and P3": "8 Pd at 2.37 to 2.56 Å", "P2": "7 Pd (6 at 2.28 to 2.48 and 1 at 2.87 Å)"}, "lowest_mixture_of_other_formulas": [{"formula": "Pd3P", "space_group": "Pnma", "share_of_atoms": 0.909, "formation_energy_eV_per_atom": -0.509, "structure_is_from": "the Materials Project"}, {"formula": "PdSb", "space_group": "P6_3/mmc", "share_of_atoms": 0.091, "formation_energy_eV_per_atom": -0.429, "structure_is_from": "the Materials Project"}], "energy_above_that_mixture_meV_per_atom": 24}, "notes_on_the_results": {"notes": ["Through its 2 to 3 P, each Pd shares edges with 0 to 2 Pd, and corners with 12 to 16 Pd (Pd–P–Pd 67 to 180°). That count leaves out Sb.", "The formation energy is relative to fcc Pd (ferromagnetic in r²SCAN, unlike the real metal; the moments lower that metal by about 10 meV per Pd atom), rhombohedral Sb and black P (measured enthalpies usually start from red P or else from white P, which lies higher).", "The relaxed crystal is itself among the listed phases, one built by analogy with a form of Pd₁₆SbAs₅.", "No lower state came from starting with parallel spins."]}, "run_times": {"relaxation_and_ground_state": ["The learned potential PET-MAD, first guess at the structure, which DFT may not use (22 atoms): 17 s on 4 vCPUs (AMD EPYC).", "r²SCAN single point, 5 runs (22 atoms): from 9 s (120 k-points, light settings) to 82 s (336 k-points) on 16 vCPUs, summing to 3.6 min.", "r²SCAN relaxation (22 atoms, 5×5×5 k-mesh, 6 steps): 32 s on 16 vCPUs (AMD EPYC).", "r²SCAN single point with band energies (22 atoms, 180 k-points, bands at 421 k-points): 69 s on 16 vCPUs (Intel Xeon).", "r²SCAN single point with density of states (22 atoms, 4×4×4 k-mesh, 8×8×8 k-mesh for the density of states): 18 s on 16 vCPUs (AMD EPYC).", "r²SCAN+SOC single point with density of states (22 atoms, 4×4×4 k-mesh, 8×8×8 k-mesh for the density of states): 3.5 min on 16 vCPUs (Intel Xeon).", "Together these used 2.4 vCPU-hours."]}}